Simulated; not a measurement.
{"formula": "Er2AlSi2", "space_group": "Immm", "property": "optical response and colour of a metal", "method": {"name": "r²SCAN", "program": "our DFT code", "known_error": "In our tests on 21 metals, its reflectance near 633 nm missed the measured one by 4 percentage points in the median, but by 19 to 28 in copper, TiN and AuAl₂, and in an earlier test by 38 in VN."}, "notes": ["The spectrum is that of independent particles, without local fields or spin–orbit coupling. The free electrons' damping isn't calculated, but taken as 0.1 eV. The transitions between bands are smeared by 0.1 eV, and their lifetimes, which would smooth peaks and dips, are left out.", "A reflectance is a flat surface's at normal incidence, and the colour is that of its mirror reflection in daylight. They and ε are means over polarisations. The film is free-standing and has that mean ε, and the sunlight is AM1.5G. The sphere is far smaller than the wavelength, and a value for a range is a mean over photon energy.", "The 4f electrons of Er are held in the core, so every transition from or to them is missing.", "The lowest plasmon is taken as the first energy at which ε₁ rises through zero with an ε₂ under 2, or under 5 if that zero is sharp. The strongest peak of energy loss can lie far higher. Over 8 eV ε₁ often grazes zero, so the plasmon can be many eV wide, and another zero could have counted. Its energy hasn't been tested against measurement.", "The remaining notes are on the crystal's structure and ground state.", "Er is calculated as trivalent, with its 4f electrons held in the core, so their moment and levels are left out. Its PAW file is pslibrary's, regenerated with an added f projector that was set by agreement with VASP."], "values": {"unscreened_plasma_energy_of_free_electrons_eV": 4.22, "least_unscreened_plasma_energy_over_polarisations_eV": 3.22, "polarisation_of_plasmon_and_onset": "along b", "lowest_plasmon_eV": 15.68, "interband_onset_eV": null, "reflectance_percent": {"450 nm": 49, "550 nm": 50, "633 nm": 51, "650 nm": 52}, "permittivity_at_633_nm": {"ε1": 5.8, "ε2": 20}, "interband_ε2": {"0.5 eV": 23, "0.75 eV": 17, "1 eV": 16, "1.25 eV": 17, "1.5 eV": 22, "2 eV": 19, "3 eV": 16, "5 eV": 9.8}, "colour_CIELAB": {"L*": 76, "a*": 0, "b*": 1, "C*": 1}, "sunlight_absorbed_by_an_opaque_piece_percent": 48, "daylight_through_a_10_nm_film_percent": 22, "width_of_hyperbolic_range_eV": 0.0, "absorption_of_a_small_sphere_in_water_um2_per_um3": {"400 to 700 nm": 12, "700 to 1350 nm": 4.8}, "mean_interband_ε2_from_800_to_2500_nm": 18}, "structure": {"cell": {"a": 4.039, "b": 5.658, "c": 8.599}, "sites": [["Er", "4i", 0, 0, 0.2893], ["Al", "2b", 0, 0.5, 0.5], ["Si", "4g", 0, 0.2896, 0]], "relaxed_in": "r²SCAN", "starting_structure": "a measured one from the Crystallography Open Database"}, "ground_state": {"method": "r²SCAN", "program": "our DFT code", "energy_above_hull_meV_per_atom": 0, "magnetic_order_without_4f_moments": "none"}, "notes_on_the_results": {"notes": ["The free electrons' plasma energy is 4.22 eV (3.8 along a, 5.3 along b and 3.2 along c). The plasmon is given for light polarised along b, where the crystal conducts best. That polarisation's ε₁ first rises through zero at 1.13 eV, but with an ε₂ of 26 that is too damped to count as a plasmon. The lowest zero that is sharp, or has little loss, is the plasmon at 15.68 eV.", "Up to 8 eV, the mean ε₂ of the transitions between bands has a local peak of 22 at 1.6 eV. For light polarised along b, the ε₂ of the transitions between bands is already over 1 at 0.3 eV, the lowest energy that is looked at, so no onset is given. A clear window, in which it stays under 1 just above the plasmon, is looked for only where the plasmon lies under 5 eV.", "At 633 nm, by axis, ε is 10 + 21i along a, −3.3 + 21i along b and 10 + 18i along c. Depending on the polarisation, it reflects 50% along a, 58% along b and 47% along c, a contrast of 11 points.", "The absorption of a small sphere of it in water has no strong, clear peak between 0.5 and 5 eV, but rises to 54 μm² per μm³ by 5 eV. The sphere's plasmon needs ε₁ near −3.5 and a small ε₂.", "From 2.40 eV to 4.85 eV, ε₁ is negative for one polarisation and positive for another, and that is the widest of several such stretches. But to count as hyperbolic it has to be larger in size than ε₂ in both, and no such range is 0.05 eV wide. Within that stretch it comes nearest at 2.96 eV, where ε is 2.8 + 16i along a, −3.5 + 16i along b and 6.3 + 16i along c."]}, "run_times": {"this_property": ["Our DFT code, r²SCAN single point with independent-particle optics (5 atoms, 576 k-points, 39 empty bands): 3.9 min on 4 vCPUs (AMD EPYC)."]}}